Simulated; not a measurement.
{"formula": "BaCeN2", "space_group": "P6_3/mmc", "property": "dielectric response", "method": {"name": "r²SCAN perturbation theory, at 0 K", "program": "dft", "known_error": "In our tests against measurements, in r²SCAN, electronic permittivities over 5, in transition metals' compounds, were typically 16% too high (12 crystals), and static ones over 40 were from 6 to 130% too high, the largest worst (8, mostly measured at room temperature)."}, "notes": ["In our tests on crystals that have gaps under 1.5 eV and no Pb or Bi, the electronic permittivity was up to 40% off.", "The indices and the reflectance, at normal incidence, hold well below the gap and above the vibrations, and the polarisability is by Clausius and Mossotti's relation. A single permittivity is a mean over directions, and the single index and the reflectance follow from the mean electronic permittivity. The principal indices are listed lowest first, and the birefringence is their spread.", "Tensors have x along a and y in the plane of a and b, and a Born tensor is that of the atom at its site's listed position, with a row for each direction of the field.", "The listed frequencies are harmonic, at Γ and transverse, with each degenerate set given once. Stability away from Γ wasn't calculated."], "caution": "Some of these results are doubtful; see the notes after them.", "values": {"static_permittivity": 69.0, "electronic_permittivity": 9.51, "ionic_permittivity": 59.5, "refractive_index": 3.08, "principal_refractive_indices": [3.067, 3.092, 3.092], "birefringence": 0.025, "reflectance_below_the_gap": 0.26, "electronic_polarisability_Å3_per_formula_unit": 13.0, "static_permittivity_tensor": [[63.6, 0, 0], [0, 63.6, 0], [0, 0, 79.8]], "electronic_permittivity_tensor": [[9.56, 0, 0], [0, 9.56, 0], [0, 0, 9.4]], "born_charges_e": [{"site": "Ba", "mean": 2.63, "tensor": [[2.04, 0, 0], [0, 2.04, 0], [0, 0, 3.81]]}, {"site": "Ce", "mean": 5.47, "tensor": [[6.1, 0, 0], [0, 6.1, 0], [0, 0, 4.2]]}, {"site": "N", "mean": -4.05, "tensor": [[-4.07, 0, 0], [0, -4.07, 0], [0, 0, -4.0]]}], "infrared_active_frequencies_cm-1": [85, 128, 186, 239], "permittivity_that_each_adds": [2.43, 19.2, 33.6, 4.31], "other_optical_frequencies_cm-1": [52, 63, 132, 134, 161, 218, 232, 480, 482, 493], "highest_polar_longitudinal_frequency_cm-1": 469}, "structure": {"cell": {"a": 3.669, "c": 12.651}, "sites": [["Ba", "2c", "1/3", "2/3", 0.25], ["Ce", "2a", 0, 0, 0], ["N", "4f", "1/3", "2/3", 0.5967]], "relaxed_in": "r²SCAN", "starting_structure": "a calculated one from the Materials Project"}, "ground_state": {"method": "r²SCAN", "program": "dft", "energy_above_hull_meV_per_atom": 0, "magnetic_order": "none"}, "notes_on_the_results": {"notes": ["The least direct gap is only 1.18 eV in r²SCAN, whose gaps are usually too narrow, so the electronic permittivity and the figures that grow with it may be too large. In our tests r²SCAN's ε∞ was 7% above measurement in GaAs, but 29% in Cu₂O, whose band edge has d states.", "Of the 59.5 that the ions add to the mean permittivity, 33.6 comes from the vibration at 186 cm⁻¹ (kinetic energy 91% N) and 19.2 from that at 128 cm⁻¹ (52% N and 39% Ba). The lowest vibration that adds 0.1 or more is at 85 cm⁻¹ (51% Ba and 49% Ce), and adds 2.43. The polar vibrations' mean frequency, weighted by what each adds and taken over inverse squares, is 153 cm⁻¹.", "The lowest optical vibration's kinetic energy is 88% Ce and 12% N, and the highest one's 100% N.", "The structure's symmetry forbids piezoelectricity.", "The remaining notes are on the crystal's structure and ground state.", "Learned potentials relaxed some other structures of this formula and put them higher, and DFT didn't calculate them, so one may still be lower.", "At its size, the gap in r²SCAN is typically 20 to 40% too narrow, by our tests, and can be under half the real one."]}, "run_times": {"this_property": ["r²SCAN DFPT Γ-point phonons, permittivity and Born charges with their ground state (8 atoms, 243 k-points, 400-point k-mesh for the field's response in a reduced basis, 1,024-point k-mesh for the sum of the electric susceptibility): 7.8 min on 4 vCPUs (Intel Xeon 6975P-C)."]}}